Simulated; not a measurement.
{"formula": "Rb2GaCrF6", "space_group": "Fm-3m", "property": "refractive index and optical absorption", "method": {"name": "r²SCAN+U by independent particles, moved to HSE06's gap, without excitons, local fields, phonons or spin–orbit coupling", "program": "dft", "known_error": "We have no test on magnets, and in our tests on 54 other crystals with direct gaps over 1.2 eV, it missed the refractive index measured below the gap by 3% on average."}, "notes": ["In a magnet one shift for all transitions is crude, and those within an ion's own shell, which colour many such crystals, are missing. Its magnetic order, with its orbitals, has less symmetry than the given structure, and so adds to any difference between polarisations. Domains, or warmth, would average that part out.", "The onsets share the error of HSE06's gap. In our tests on 44 magnetic insulators of 3d metals, HSE06 missed the measured gap, mostly an edge of absorption, by 0.7 eV on average, and was usually too wide.", "The remaining notes are on the crystal's structure and ground state.", "In our tests on five chlorides and bromides, the gap in r²SCAN with a U was up to 1.5 eV too narrow. We have tested no fluoride, whose gap may be several eV too narrow.", "r²SCAN+U can choose the wrong magnetic order, or give one to a crystal that really has none."], "caution": "Some of these results are doubtful; see the notes after them.", "structure": {"cell": {"a": 8.74}, "sites": [["Rb", "8c", 0.25, 0.25, 0.25], ["Ga", "4a", 0, 0, 0], ["Cr", "4b", 0.5, 0.5, 0.5], ["F", "24e", 0.2803, 0, 0]], "relaxed_in": "r²SCAN+U (U = 1 eV on Cr)", "starting_structure": "a calculated one from the Alexandria database"}, "values": {"refractive_index_at_long_wavelengths": 1.66, "electronic_permittivity": 2.76, "refractive_index_at_589_nm": 1.7, "abbe_number": 22, "onset_of_direct_absorption_at_1_per_μm_eV": 4.51, "onset_above_band_gap_eV": 0.0, "onset_of_direct_absorption_at_10_per_μm_eV": 4.56, "direct_absorption_at_589_nm_per_μm": 0, "efficiency_of_an_ideal_solar_cell_0.5_μm_thick_by_direct_absorption_percent": 0.0}, "ground_state": {"method": "r²SCAN+U", "program": "dft", "energy_above_hull_meV_per_atom": 92, "magnetic_order": "antiferromagnetic"}, "notes_on_the_results": {"notes": ["Every transition is moved up by 0.97 eV, which makes the least direct gap 4.51 eV, as in HSE06. That is also its band gap.", "The transition across r²SCAN+U's least direct gap is allowed: its Kane energy 2|p|²/m is 2.69 eV, as a mean over polarisations. That is summed over the 2 transitions within about 0.03 eV of the lowest.", "Some polarisation reaches 1 per μm at 4.51 eV, and at 4.60 eV all of them do, a spread of 0.09 eV.", "Up to 12 eV, the mean ε₂, smoothed by 0.1 eV, has 6 peaks, of which the lowest in energy and the most prominent are 5.2 at 4.8 eV, 3.1 at 6.1 eV, 3.6 at 9.1 eV and 2.0 at 10.5 eV.", "The order of its spins splits polarisations that the given structure makes alike, so the spread of the onsets is unsure, and the birefringence may owe something to that order."]}, "run_times": {"this_property": ["HSE06 single point with band energies (20 atoms, 25 k-points, bands at 4 k-points, spin-polarised): 53 s on 16 vCPUs (Intel Xeon).", "r²SCAN+U single point with independent-particle optics (20 atoms, 108 k-points, 165 bands, k·p interpolation between the k-points, spin-polarised): 17 s on 16 vCPUs (AMD EPYC).", "r²SCAN+U single point with independent-particle optics (20 atoms, 108 k-points, 1 k-point for the optics, 48 empty bands, spin-polarised): 10 s on 16 vCPUs (AMD EPYC).", "Together these used 21 vCPU-minutes."]}}